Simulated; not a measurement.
{"formula": "Rb2Hg3I8", "space_group": "Cm", "property": "relaxed structure and formation energy", "method": {"name": "r²SCAN+rVV10", "program": "dft"}, "notes": ["A learned potential took the relaxation's first steps, and DFT finished it. No distortion of lower symmetry was looked for, except any that an order of spins or orbitals brings, so the crystal may be unstable against one.", "The values with spin–orbit coupling rest on a further run, with no atom moved. All the others leave it out.", "The hull is built from a list of measured and predicted phases of these elements, in the same method. Most of those were relaxed by a learned potential and then loosely by DFT, which in a few left the potential's cell as it was.", "A label such as Hg1 counts that element's sites, in the structure's order.", "The formation energy is relative to bcc Rb, solid Hg and solid I₂.", "Our list of phases has no other structure of this formula, so none was compared.", "The gap of a halide in r²SCAN+rVV10 is typically 25 to 35% too narrow, by our tests.", "With spin–orbit coupling a gap in r²SCAN+rVV10 is usually too narrow, so it needn't be nearer the real one than the gap without."], "values": {"formation_energy_eV_per_atom": -0.768, "energy_above_hull_meV_per_atom": 2, "cohesive_energy_eV_per_atom": 1.96, "band_gap_eV": 2.03, "gap_is_direct": true, "least_direct_gap_eV": 2.03, "density_g_per_cm3": 5.29, "volume_Å3_per_atom": 43.21, "magnetic_order": "none", "formation_energy_with_spin_orbit_eV_per_atom": -0.764, "band_gap_with_spin_orbit_eV": 1.8, "least_direct_gap_with_spin_orbit_eV": 1.8, "dimensions_of_bonding": 3, "is_polar": true, "nearest_neighbours_Å": {"Hg–I": 2.7, "Rb–I": 3.69}, "neighbours": {"Rb": "8 I at 3.69 to 4.11 Å", "Hg1": "4 I (1 at 2.70, 1 at 2.71 and 2 at 3.03 Å, the nearest two 138° apart) [HgI₄, with angles of 82, 104, 107 and 138°]", "Hg2": "4 I at 2.74 to 2.91 Å [HgI₄ tetrahedron, angles 99 to 118°]", "I1 and I2": "1 Hg at 2.70 to 2.71 Å and 2 Rb at 3.71 to 3.73 Å", "I3": "1 Hg at 2.74 Å and 3 Rb (1 at 3.69, 1 at 3.75 and 1 at 3.84 Å)", "I4": "2 Hg at 2.78 and 3.03 Å (98° apart) and 1 Rb at 3.78 Å", "I5": "2 Hg at 2.88 and 2.91 Å (98° apart) and 2 Rb at 3.89 and 4.11 Å"}, "lowest_mixture_of_other_formulas": [{"formula": "RbHgI3", "space_group": "P2_1/c", "share_of_atoms": 0.769, "formation_energy_eV_per_atom": -0.901, "structure_is_from": "Alexandria"}, {"formula": "HgI2", "space_group": "Cmc2_1", "share_of_atoms": 0.231, "formation_energy_eV_per_atom": -0.332, "structure_is_from": "the Materials Project"}], "energy_above_that_mixture_meV_per_atom": 2}, "structure": {"cell": {"a": 7.245, "b": 21.407, "c": 7.659, "beta": 108.95}, "sites": [["Rb", "4b", 0, 0.1374, 0], ["Hg", "2a", 0.1449, 0, 0.495], ["Hg", "4b", 0.3494, 0.1927, 0.6168], ["I", "2a", 0.2375, 0, 0.8669], ["I", "2a", 0.8189, 0, 0.1964], ["I", "4b", 0.0045, 0.3099, 0.9937], ["I", "4b", 0.4259, 0.0929, 0.419], ["I", "4b", 0.4256, 0.3139, 0.4926]], "relaxed_in": "r²SCAN+rVV10", "before_relaxation": {"source": "a guess, made by putting other elements into another crystal's structure, and relaxing or resizing it with learned potentials", "space_group": "Cm", "cell": {"a": 7.328, "b": 21.83, "c": 7.879, "beta": 108.67}, "sites": [["Rb", "4b", 0, 0.1379, 0], ["Hg", "2a", 0.1191, 0, 0.4879], ["Hg", "4b", 0.3488, 0.19, 0.6224], ["I", "2a", 0.2117, 0, 0.8487], ["I", "2a", 0.8134, 0, 0.1859], ["I", "4b", 0.003, 0.311, 0.9892], ["I", "4b", 0.4037, 0.0934, 0.4142], ["I", "4b", 0.4234, 0.3107, 0.5059]]}}, "notes_on_the_results": {"notes": ["Through its 4 I, Hg1 shares corners with 2 Hg (Hg–I–Hg 98°). Through its 4 I, Hg2 shares corners with 3 Hg (Hg–I–Hg 98°). That count leaves out Rb.", "No moments survive from a start with parallel spins.", "The band gap is direct, at Γ."], "on_the_method": {"known_error": "On compounds with a large volume per atom in our tests, it missed measured formation enthalpies by 0.06 eV per atom and volumes by 1.7% on average. Its competing phases and elements may have used any of our builds. Put on one zero, their energies agreed within 0.13 meV per atom in nine of ten, but about one magnetic run in fifty ended in another state."}}, "run_times": {"relaxation_and_ground_state": ["The learned potential PET-MAD, first guess at the structure, which DFT may not use (13 atoms): 13 s on 4 vCPUs (AMD EPYC).", "r²SCAN+rVV10 single point, 2 runs (13 atoms): 19 s (12 k-points) and 44 s (20 k-points, spin-polarised) on 4 vCPUs (Intel Xeon).", "r²SCAN+rVV10 relaxation, 2 runs (13 atoms): 24 s (20 k-points, 8 steps) and 34 s (75 k-points, 2 steps) on 16 vCPUs (Intel Xeon).", "r²SCAN+rVV10 single point with band energies (13 atoms, 20 k-points, bands at 53 k-points): 47 s on 16 vCPUs (Intel Xeon).", "r²SCAN+rVV10 single point with band energies (13 atoms, 20 k-points, bands at 5 k-points): 44 s on 4 vCPUs (Intel Xeon).", "r²SCAN+rVV10+SOC single point with band energies, 2 runs (13 atoms, 12 k-points): 32 s (bands at 10 k-points) and 62 s (with a search for the band edges over many further k-points) on 16 vCPUs (Intel Xeon).", "Together these used 61 vCPU-minutes."]}}